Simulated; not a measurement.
{"formula": "YMg2Sn3", "space_group": "Cmmm", "property": "Mössbauer parameters", "of": {"nucleus": "119Sn"}, "method": {"name": "r²SCAN", "program": "dft", "known_error": "In our tests its isomer shifts missed 27 measured ones by 0.12 mm/s on average, and its splittings were typically a quarter off, and too large for tin(II)."}, "notes": ["The parameters are for atoms at rest. Velocities are for the γ ray of 23.87 keV. The splitting has the sign of eQVzz, for the excited level's tabulated quadrupole moment Q of −132 mb (Stone, IAEA, INDC(NDS)-0833, 2021). A site's number counts its element's sites in the structure's order.", "The isomer shift is against CaSnO₃ or SnO₂, from the density at the nucleus by a straight line that is fitted to the measured shifts of 27 sites. How well it ranks similar crystals hasn't been tested.", "Spin–orbit coupling is left out, which can move the gradients at and beside Sn. In our tests it moved some heavy elements' by next to nothing, and Bi's in Bi₂Se₃ by over half."], "structure": {"cell": {"a": 4.687, "b": 14.37, "c": 4.317}, "sites": [["Y", "2a", 0, 0, 0], ["Mg", "4i", 0, 0.3286, 0], ["Sn", "2c", 0.5, 0, 0.5], ["Sn", "4j", 0, 0.1705, 0.5]], "relaxed_in": "r²SCAN", "starting_structure": "a calculated one from the Alexandria database"}, "values": {"sites": {"Sn1": {"isomer_shift_mm_per_s": 2.27, "quadrupole_splitting_mm_per_s": -1.75, "Vzz_1e21_V_per_m2": 20.2, "asymmetry": 0.53, "Vzz_axis": "along b"}, "Sn2": {"isomer_shift_mm_per_s": 2.29, "quadrupole_splitting_mm_per_s": 1.24, "Vzz_1e21_V_per_m2": -13.9, "asymmetry": 0.67, "Vzz_axis": "along c"}}, "mean_isomer_shift_mm_per_s": 2.28}, "ground_state": {"method": "r²SCAN", "program": "dft", "energy_above_hull_meV_per_atom": 84, "magnetic_order": "none"}, "notes_on_the_results": {"notes": ["By Löwdin's projections, Sn1's valence shell holds 1.54 s and 3.03 p electrons, of which the p orbital along the axis of Vzz holds 0.88 electrons, and the two across it 1.07 each on average; Sn2's valence shell holds 1.63 s and 3.26 p electrons, of which the p orbital along the axis of Vzz holds 1.30 electrons, and the two across it 0.98 each on average. These counts move charge from anions to cations, so they compare only between sites with like neighbours, and to about 0.03 electron. In our tests such counts followed large changes of a gradient, but not always those of about 10%. In a few test crystals an s electron was worth about +3.6 mm/s of shift, and a p electron −0.4."]}, "run_times": {"this_property": ["r²SCAN single point with electric field gradients, 2 runs (6 atoms): 8 s (1,350 k-points) and 12 s (2,688 k-points) on 16 vCPUs (AMD EPYC).", "r²SCAN single point (6 atoms, 648 k-points): 22 s on 4 vCPUs (AMD EPYC).", "Together these used 6.8 vCPU-minutes."]}}